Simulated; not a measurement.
{"formula": "Ba4MnSb3O12", "space_group": "Im-3m", "property": "lattice thermal conductivity", "of": {"temperature_K": 600}, "method": {"name": "the phonons' Boltzmann equation with three-phonon, four-phonon and isotope scattering but none by electrons or spins, and wave-like tunnelling between branches, on forces from r²SCAN+U", "program": "The DFT code, phono3py 4.13 and FourPhonon 1.3, with our own scripts for the force constants and the isotopes' scattering", "known_error": "In our test on six metals, against the lattice's part in published calculations that have the electrons' scattering, three came within 15% and three were about 2 to 4 times too high, and four carbides and nitrides that we checked for their high values were 4 to 9 times too high. Our tests used an earlier version of our scripts."}, "notes": ["The crystal is taken as perfectly ordered, and any mixing of its elements on one kind of site, as in a solid solution, would usually lower the conductivity, and greatly if their masses differ widely.", "The conductivity is a mean over directions, for the perfect lattice as it is at 0 K, whether or not that survives to this temperature.", "The force constants were fitted to the forces in 18 randomly displaced supercells, without the long-range forces of Born charges, which need a gap.", "The strongest bonds set the cubic forces' share, which says little of a loosely held atom.", "The carriers' medians are weighted by the heat that each mode carries, and that of the free path needn't be the product of the other two. These medians follow whichever modes still carry the heat, so more scattering can raise them.", "Branches are counted from the lowest at each wavevector.", "The phonons' mesh has 343 wavevectors, and a listed mode's share of the heat is that of all its equivalent wavevectors together. The modes nearest Γ also stand for the longer waves that the mesh misses, so their shares, and those of the lowest frequencies, depend on the mesh.", "Tunnelling between branches is in the conductivity, and is left out of the shares of the heat and of the medians.", "This cell is nearly made up of copies of a smaller one, whose branches it folds together, so tunnelling's share isn't settled. In our test, on structures that a learned potential relaxed and with its forces, practically pure MgO, Si and AlN in cells of 16 to 64 atoms got 11 to 25% less conductivity than in their own cells, and up to 22% of it counted as tunnelling, against under 1%.", "The heat capacity and the diffusivity too are the vibrations' alone.", "The supercells' electrons are smeared by 0.2 eV, which weakens any anomaly that comes from the Fermi surface.", "Wavevectors q are in the reciprocal axes of the conventional cell.", "The values leave out spin–orbit coupling.", "The remaining notes are on the crystal's structure and ground state.", "A non-collinear magnetic order, of which none was calculated, may be lower.", "r²SCAN+U can choose the wrong magnetic order, or give one to a crystal that really has none."], "caution": "Some of these results are doubtful; see the notes after them.", "structure": {"cell": {"a": 8.305}, "sites": [["Ba", "8c", 0.25, 0.25, 0.25], ["Mn", "2a", 0, 0, 0], ["Sb", "6b", 0, 0.5, 0.5], ["O", "12d", 0.25, 0, 0.5], ["O", "12e", 0.2617, 0, 0]], "relaxed_in": "r²SCAN+U (U = 1.7 eV on Mn)", "starting_structure": "a calculated one from the Alexandria database"}, "values": {"conductivity_W_per_m_K": 2.0, "isotopically_pure_conductivity_W_per_m_K": 2.0, "conductivity_in_100_nm_grains_W_per_m_K": 1.8, "frequency_below_which_heat_is_carried_in_100_nm_grains_cm-1": {"50%": 69, "90%": 274}, "percent_of_heat_by_the_lowest_three_branches_in_100_nm_grains": 54, "lattice_thermal_diffusivity_mm2_per_s": 0.72, "isochoric_heat_capacity_MJ_per_m3_K": 2.77, "heat_carriers": {"median_free_path_nm": 8.7, "median_speed_km_per_s": 2.9, "median_lifetime_ps": 3.4, "percent_of_heat_capacity_that_carries_half_the_heat": 0.82}, "frequency_below_which_heat_is_carried_cm-1": {"50%": 59, "90%": 237}, "percent_of_heat_by_frequency_cm-1": {"0 to 50": 44, "50 to 100": 23, "100 to 150": 12, "150 to 200": 8, "200 to 250": 3, "250 to 300": 3, "300 to 350": 3, "over 350": 4}, "percent_of_heat_by_branch": {"1": 18, "2": 26, "3": 17, "4": 5, "5": 1, "6": 1, "7 to 60": 33}, "modes_that_carry_the_most_heat": [{"branch": 3, "at": "q = (1/7, 1/7, 0)", "equivalent_wavevectors": 12, "frequency_cm-1": 48, "speed_km_per_s": 5.6, "lifetime_ps": 7.2, "percent_of_heat": 14.7}, {"branch": 2, "at": "q = (1/7, 1/7, 0)", "equivalent_wavevectors": 12, "frequency_cm-1": 28, "speed_km_per_s": 3.4, "lifetime_ps": 16, "percent_of_heat": 11.6}, {"branch": 1, "at": "q = (1/7, 1/7, 0)", "equivalent_wavevectors": 12, "frequency_cm-1": 27, "speed_km_per_s": 3.1, "lifetime_ps": 7.9, "percent_of_heat": 5.1}, {"branch": 2, "at": "q = (2/7, 1/7, 1/7)", "equivalent_wavevectors": 24, "frequency_cm-1": 46, "speed_km_per_s": 2.9, "lifetime_ps": 4.7, "percent_of_heat": 3.9}, {"branch": 4, "at": "q = (2/7, 1/7, 1/7)", "equivalent_wavevectors": 24, "frequency_cm-1": 78, "speed_km_per_s": 4.4, "lifetime_ps": 2.0, "percent_of_heat": 3.7}, {"branch": 1, "at": "q = (2/7, 1/7, 1/7)", "equivalent_wavevectors": 24, "frequency_cm-1": 45, "speed_km_per_s": 2.8, "lifetime_ps": 4.1, "percent_of_heat": 3.1}, {"branch": 1, "at": "q = (2/7, 0, 0)", "equivalent_wavevectors": 6, "frequency_cm-1": 39, "speed_km_per_s": 3.1, "lifetime_ps": 9.5, "percent_of_heat": 2.5}, {"branch": 2, "at": "q = (2/7, 0, 0)", "equivalent_wavevectors": 6, "frequency_cm-1": 39, "speed_km_per_s": 3.1, "lifetime_ps": 9.5, "percent_of_heat": 2.5}], "heat_capacity_weighted_anharmonic_linewidth_percent_of_frequency": 7.3, "cubic_forces_at_classical_thermal_displacements_percent_of_harmonic": 26, "four_phonon_percent_of_heat_carrying_phonons_scattering": 15, "tunnelling_percent_of_conductivity": null}, "ground_state": {"method": "r²SCAN+U", "program": "dft", "energy_above_hull_meV_per_atom": 25, "magnetic_order": "antiferromagnetic"}, "notes_on_the_results": {"notes": ["The isotopes' scattering is by Tamura's formula, with each atom's density of modes from our own sum over 16,666 wavevectors, in place of phono3py's widths.", "The forces are those of the antiferromagnetic state that was calculated, at 0 K. Its spins or orbitals then have less symmetry than the crystal, so the fit averages the force constants over their domains, and misses the harmonic forces by 1.8%. Heat that the spins carry is left out, and so is their scattering of phonons. That scattering would lower the lattice's part, above all where the spins are disordered.", "In r²SCAN+U the crystal has no gap, or one of under 0.1 eV. Heat that electrons carry, which is most of a good metal's, is left out, and so is their scattering of phonons. In our test, InAs, InSb and black phosphorus, whose calculated gaps are under 0.1 eV, came within 13% of their measured conductivities. Cu, TiC and θ-TaN came within 15% of the lattice's part in published calculations that have that scattering, but W was 4 times as high. Al was about 2 to 3.5 times as high as published even without it. TiN, HfN, TaC and NbC, which were checked for their high values, were 4 to 9 times as high as published lattice parts.", "The conductivity may not be converged, since the mesh of phonons has only 343 wavevectors.", "The conductivity would be 14% higher without four-phonon scattering, and unchanged in the relaxation-time approximation.", "Our own correction for the longest sound waves, which phono3py's mesh samples poorly, gives 11% of the conductivity.", "The grains' walls are taken to scatter every phonon. The conductivity in grains includes 0.61 W/(m K) of tunnelling, which was calculated again with the walls' scattering added to the modes' widths.", "Tunnelling isn't calculated again for the mean values without four-phonon scattering and with one isotope of each element, but is held at 0.61 W/(m K).", "By the fitted force constants, the lowest optical mode at Γ is 73 cm⁻¹, with 100% of its kinetic energy on Ba; and the lowest mode of the waves that double the cell, at N, is 73 cm⁻¹, moving the atoms mostly across the wavevector, with 64% of its kinetic energy on Ba, 26% on Sb and 10% on O. A mode can be low because its atoms are heavy, so these shares needn't show which atom is held most loosely.", "At 600 K its phonons are strongly damped. Heat then also shifts their frequencies, which is left out, and can change the value by a third or more.", "A separate calculation of its harmonic spectrum, by frozen waves, found no imaginary mode at its own wavevectors.", "The remaining notes are on the crystal's structure and ground state.", "The crystal comes out as a metal with its U, which suits insulators: a U favours moments, and an order of charges or orbitals that would open a gap can be missed."]}, "run_times": {"this_property": ["Drawing of randomly displaced supercells: 2 s on 4 vCPUs (Intel Xeon).", "r²SCAN+U single point, 22 runs (spin-polarised): from 2.8 min (160 atoms, 8 k-points) to 9.7 min (200 atoms, 18 k-points) on 16 vCPUs (AMD EPYC), summing to 1.8 h.", "phono3py and FourPhonon, phonon Boltzmann transport with three-phonon scattering and randomly sampled four-phonon processes, after a fit of force constants to given forces (20 atoms, 343 three-phonon q-points): 1.9 min on 16 vCPUs (AMD EPYC).", "Together these used 29 vCPU-hours."]}}